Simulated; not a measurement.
{"formula": "LaMgTe2", "space_group": "Amm2", "property": "band gap", "method": {"name": "HSE06, without phonons or spin–orbit coupling", "program": "dft", "known_error": "In our tests HSE06 left no gap in two magnets that are measured to have one of about 1 eV or more."}, "notes": ["The calculation keeps the crystal's symmetry, so it could miss a gap that needs orbitals or charges to order, or atoms to pair."], "caution": "The crystal's structure or ground state is in some doubt; see the notes after the results.", "structure": {"cell": {"a": 4.493, "b": 4.273, "c": 12.684}, "sites": [["La", "2a", 0, 0, 0], ["Mg", "2b", 0.5, 0, 0.2183], ["Te", "2a", 0, 0, 0.703], ["Te", "2b", 0.5, 0, 0.4361]], "relaxed_in": "r²SCAN+rVV10", "starting_structure": "a calculated one from the Alexandria database"}, "values": {"band_gap_eV": 0.0, "sizes_of_the_largest_moments_within_atomic_spheres_μB": {"La": 0.1}}, "ground_state": {"method": "r²SCAN+rVV10", "program": "dft", "energy_above_hull_meV_per_atom": 52, "band_gap_eV": 0.0, "band_gap_with_spin_orbit_eV": 0.0, "magnetic_order": "antiferromagnetic"}, "notes_on_the_results": {"notes": ["The valence and conduction bands overlap, by at least 0.32 eV.", "The remaining notes are on the crystal's structure and ground state.", "Only some starts reach its moments, and DFT often gives such a metal moments that the real one lacks, so this one's may not be real.", "The ground state's bands, in r²SCAN+rVV10, touch or overlap only slightly, and that functional can close a real gap."]}, "run_times": {"this_property": ["HSE06 single point with band energies (8 atoms, 72 k-points, bands at 9 k-points, spin-polarised): 53 s on 16 vCPUs (AMD EPYC)."]}}